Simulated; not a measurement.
{"material": "Im-3m Fe(110) on P-62m TaN(10-10)", "family": "joints between two conductors", "design": {"substrate": "TaN", "film": "Fe", "fit": 1}, "method": "One abrupt interface between two stoichiometric slabs in vacuum, at 0 K, with the film strained to the substrate. Indices are on the axes of each space group's standard setting. Each crystal was relaxed beforehand in r²SCAN+rVV10 in VASP. The learned potential PET-MAD ranked its faces and endings, and with D3 chose the arrangement, and but for magnetic metals and some other magnets set the film's thinning and inner displacements and each slab's far face, which DFT holds as they are. r²SCAN+rVV10 in our DFT code (PAW, 480 eV, dipole correction) relaxed up to 6 Å on each side of the interface, and the same atoms of each slab alone, for up to three pairs of endings. The values are those of the pair whose joined cell has the lowest energy in that DFT, once their unlike far faces are allowed for. The joined cells have the same atoms, and what one far face costs more than another is taken from single points of the same method, on slabs as wide as one repeat of the ending, which have those far faces, as the potential relaxed them, under the same top.", "check_against_measurements": {"summary": "The works were compared with published values for 30 pairs. The 6 pairs of solid elements, whose values rest on estimated surface energies, were 0.27 J/m² off (root mean square), but the 24 of a metal on a carbide, nitride or boride, mostly measured as liquid drops and then raised by 28% (the median by which the solid metals' calculated surface energies exceed their liquids' measured surface tensions), were 1.3 J/m² too high on average, and their differences hardly beat predicting none (1.15 against 1.26 J/m²). The work functions of 41 faces, nearly all of elements, were 0.31 eV off, and 0.11 eV too low on average. Works between other compounds, and the distance, are unchecked. About a fifth of the library was added after this comparison: most of its magnets, ordered alloys and semimetals, every crystal of over 24 atoms, and those with Pr, Nd or a noble gas.", "properties": {"work of separation": {"bar": "missed, with an error in a change of 1.18 J/m², against a bar of 0.45 and 1.44 for predicting no change", "least_change_taken_as_resolved": "1.45 J/m²"}, "contact potential": {"bar": "missed, with an error in a change of 0.41 eV, against a bar of 0.30 and 0.82 for predicting no change", "least_change_taken_as_resolved": "0.45 eV"}}}, "warnings": ["Nothing tests how far the two crystals would react in time, or whether this interface could be grown. Other faces, endings or oxygen contents can give very different values."], "caution": "Some of these results are doubtful; see the notes after them.", "substrate": {"formula": "TaN", "space_group": "P-62m", "lattice_lengths_A": [5.193, 5.193, 2.905], "face": "(10-10)", "cells_in_the_ending": 1, "outer_planes_before_relaxing": "TaN, TaN at 1.4 Å, TaN at 3.0 Å", "on_the_relaxed_bare_face": "each element's outermost atom lies at a depth of 0.0 Å for Ta and 0.1 Å for N", "bare_work_function_eV": 4.63}, "film": {"formula": "Fe", "space_group": "Im-3m", "lattice_lengths_A": [2.855, 2.855, 2.855], "face": "(110)", "cells_in_the_ending": 1, "outer_planes_before_relaxing": "Fe, Fe at 2.0 Å", "note": "The lattice lengths are the unstrained crystal's, and the bare levels the strained film's.", "bare_work_function_eV": 5.08}, "fit": "8 cells of Fe(110) on 3 of TaN(10-10), with [001] along [0001], in 45.3 Å² and 102 atoms; the film is strained by +1.8% and −3.5% in the plane and +1.0% along its normal", "values": {"work_of_separation_J_per_m2": 3.94, "shortest_distance_across_A": 2.03, "contact_potential_eV": 0.45}, "standard_errors": {}, "definitions": {"work_of_separation_J_per_m2": "The energy to part the interface into two relaxed slabs, with the film still strained.", "shortest_distance_across_A": "The shortest distance between an atom of the substrate and one of the film.", "contact_potential_eV": "The film's work function less the substrate's, on the bare faces that join."}, "search": ["the learned potential PET-MAD, with D3's dispersion, relaxed 30 placings of 3 pairs of endings, and has a work of separation of 4.49 J/m² for this one", "TaN ends, before relaxing and in one cell of its face, in TaN, TaN at 1.4 Å, TaN at 3.0 Å", "the potential has no spin, and was given Cr in place of Fe", "in the search, ferromagnetic Fe kept its bulk's structure throughout"], "other_endings": ["in the same DFT with TaN ending in TaN, TaN at 1.8 Å, which ranks 0.24 J/m² behind: contact potential +0.37 eV and work of separation 4.13 J/m², with a bare work function of 4.71 eV for TaN and Fe–N nearest across (its joined cell's furthest atom, of Fe, moved 0.39 Å)", "in the same DFT with TaN ending in TaN, TaN at 1.6 Å, TaN at 2.9 Å, which ranks 0.29 J/m² behind: contact potential +1.26 eV and work of separation 4.27 J/m², with a bare work function of 3.82 eV for TaN and Fe–N nearest across (its joined cell's furthest atom, of Fe, moved 0.81 Å)"], "bonding": "shortest distance across 2.03 Å (Fe–N, the film's atom first); contacts within 1.17 times their covalent radii and 0.7 Å of both atoms' shortest: Fe–N 6.6 per nm² at 2.03–2.28 Å, Fe–Ta 17.7 per nm² at 2.45–3.14 Å", "structure": {"cell_A": [[2.905, 0.0, 0.0], [0.0, 15.578, 0.0], [0.0, 0.0, 38.4]], "symbols": "Ta N Ta N N Ta Ta N Ta N N Ta Ta N Ta N N Ta Ta N Ta N N Ta Ta N Ta N N Ta Ta N Ta N N Ta Ta N Ta N N Ta Ta N Ta N N Ta Ta N Ta N N Ta Fe Fe Fe Fe Fe Fe Fe Fe Fe Fe Fe Fe Fe Fe Fe Fe Fe Fe Fe Fe Fe Fe Fe Fe Fe Fe Fe Fe Fe Fe Fe Fe Fe Fe Fe Fe Fe Fe Fe Fe Fe Fe Fe Fe Fe Fe Fe Fe", "substrate_atoms": 54, "positions_from_the_learned_potential_A": [[0.01, 2.65, 7.08], [0.0, 4.53, 7.21], [1.46, 15.54, 8.57], [0.0, 1.63, 8.8], [0.0, 4.2, 9.88], [1.46, 2.61, 10.11], [0.0, 0.01, 11.62], [0.0, 2.03, 11.6], [1.45, 2.6, 13.11], [0.0, 4.17, 13.38], [0.01, 1.58, 14.34], [1.46, 5.19, 14.63], [0.03, 2.6, 16.1], [0.02, 4.63, 16.14], [1.51, 0.05, 17.61], [0.09, 1.59, 17.86], [0.05, 4.24, 19.05], [1.56, 2.67, 18.94], [0.01, 7.84, 7.08], [0.0, 9.72, 7.21], [1.46, 5.16, 8.57], [0.0, 6.82, 8.8], [0.0, 9.39, 9.88], [1.46, 7.8, 10.11], [0.0, 5.2, 11.62], [0.0, 7.22, 11.6], [1.45, 7.79, 13.11], [0.0, 9.37, 13.38], [2.9, 6.77, 14.36], [1.43, 10.38, 14.63], [2.88, 7.79, 16.12], [2.86, 9.82, 16.14], [1.46, 5.19, 17.65], [2.89, 6.73, 17.86], [2.82, 9.44, 18.98], [1.43, 7.82, 18.93], [0.01, 13.03, 7.08], [0.0, 14.91, 7.21], [1.46, 10.35, 8.57], [0.0, 12.01, 8.8], [0.0, 14.58, 9.88], [1.46, 13.0, 10.11], [0.0, 10.4, 11.62], [0.0, 12.42, 11.6], [1.45, 12.98, 13.11], [0.0, 14.56, 13.38], [2.89, 11.96, 14.36], [1.47, 15.58, 14.61], [2.89, 13.0, 16.11], [0.03, 15.03, 16.11], [1.38, 10.4, 17.64], [2.82, 11.94, 17.87], [0.04, 14.65, 18.88], [1.36, 13.08, 18.91], [2.06, 7.12, 31.32], [0.61, 7.12, 29.28], [2.06, 7.12, 27.25], [0.61, 7.12, 25.21], [2.06, 7.12, 23.17], [0.61, 7.12, 21.13], [2.06, 11.01, 31.32], [0.61, 11.01, 29.28], [2.06, 11.01, 27.25], [0.61, 11.01, 25.21], [2.06, 11.01, 23.17], [0.61, 11.01, 21.13], [0.61, 9.07, 31.32], [2.06, 9.07, 29.28], [0.61, 9.07, 27.25], [2.06, 9.07, 25.21], [0.61, 9.07, 23.17], [2.06, 9.07, 21.13], [2.06, 14.91, 31.32], [0.61, 14.91, 29.28], [2.06, 14.91, 27.25], [0.61, 14.91, 25.21], [2.06, 14.91, 23.17], [0.61, 14.91, 21.13], [0.61, 12.96, 31.32], [2.06, 12.96, 29.28], [0.61, 12.96, 27.25], [2.06, 12.96, 25.21], [0.61, 12.96, 23.17], [2.06, 12.96, 21.13], [2.06, 3.22, 31.32], [0.61, 3.22, 29.28], [2.06, 3.22, 27.25], [0.61, 3.22, 25.21], [2.06, 3.22, 23.17], [0.61, 3.22, 21.13], [0.61, 1.28, 31.32], [2.06, 1.28, 29.28], [0.61, 1.28, 27.25], [2.06, 1.28, 25.21], [0.61, 1.28, 23.17], [2.06, 1.28, 21.13], [0.61, 5.17, 31.32], [2.06, 5.17, 29.28], [0.61, 5.17, 27.25], [2.06, 5.17, 25.21], [0.61, 5.17, 23.17], [2.06, 5.17, 21.13]], "relaxed_positions_A": [[0.01, 2.65, 7.08], [0.0, 4.53, 7.21], [1.46, 15.54, 8.57], [0.0, 1.63, 8.8], [0.0, 4.2, 9.88], [1.46, 2.61, 10.11], [0.0, 0.01, 11.62], [0.0, 2.03, 11.6], [1.45, 2.6, 13.11], [0.0, 4.17, 13.38], [0.01, 1.58, 14.34], [1.45, 5.19, 14.62], [0.01, 2.6, 16.1], [-0.01, 4.63, 16.11], [1.5, 0.03, 17.62], [0.04, 1.58, 17.87], [-0.04, 4.26, 18.93], [1.48, 2.68, 18.99], [0.01, 7.84, 7.08], [0.0, 9.72, 7.21], [1.46, 5.16, 8.57], [0.0, 6.82, 8.8], [0.0, 9.39, 9.88], [1.46, 7.8, 10.11], [0.0, 5.2, 11.62], [0.0, 7.22, 11.6], [1.45, 7.79, 13.11], [0.0, 9.37, 13.38], [2.9, 6.77, 14.34], [1.45, 10.39, 14.62], [2.89, 7.79, 16.1], [2.89, 9.83, 16.12], [1.43, 5.22, 17.61], [2.88, 6.76, 17.86], [2.86, 9.42, 18.91], [1.42, 7.84, 18.99], [0.01, 13.03, 7.08], [0.0, 14.91, 7.21], [1.46, 10.35, 8.57], [0.0, 12.01, 8.8], [0.0, 14.58, 9.88], [1.46, 13.0, 10.11], [0.0, 10.4, 11.62], [0.0, 12.42, 11.6], [1.45, 12.98, 13.11], [0.0, 14.56, 13.38], [2.9, 11.96, 14.34], [1.46, 15.58, 14.62], [2.91, 12.98, 16.1], [0.02, 15.03, 16.12], [1.43, 10.4, 17.62], [2.9, 11.95, 17.87], [0.08, 14.6, 18.86], [1.47, 13.03, 18.98], [2.06, 7.12, 31.24], [0.6, 7.12, 29.2], [2.06, 7.12, 27.17], [0.61, 7.12, 25.14], [2.08, 7.12, 23.15], [0.61, 7.08, 21.21], [2.06, 11.02, 31.24], [0.6, 11.02, 29.2], [2.06, 11.02, 27.17], [0.62, 11.01, 25.14], [2.11, 11.0, 23.09], [0.7, 11.06, 20.94], [0.6, 9.07, 31.24], [2.06, 9.07, 29.2], [0.6, 9.07, 27.17], [2.07, 9.07, 25.14], [0.66, 9.07, 23.11], [2.25, 9.09, 21.08], [2.06, 14.91, 31.24], [0.6, 14.91, 29.2], [2.06, 14.91, 27.17], [0.6, 14.92, 25.13], [2.03, 14.93, 23.06], [0.48, 14.93, 20.82], [0.6, 12.96, 31.24], [2.06, 12.96, 29.2], [0.6, 12.96, 27.17], [2.06, 12.97, 25.17], [0.63, 12.97, 23.21], [2.15, 12.94, 21.33], [2.06, 3.23, 31.24], [0.6, 3.23, 29.2], [2.06, 3.23, 27.17], [0.58, 3.23, 25.15], [2.0, 3.23, 23.15], [0.43, 3.21, 21.2], [0.6, 1.28, 31.24], [2.06, 1.28, 29.2], [0.6, 1.28, 27.17], [2.04, 1.28, 25.14], [0.55, 1.27, 23.13], [1.96, 1.28, 21.1], [0.6, 5.18, 31.24], [2.06, 5.18, 29.2], [0.6, 5.18, 27.17], [2.05, 5.18, 25.13], [0.59, 5.17, 23.04], [2.02, 5.17, 20.76]], "largest_force_eV_per_A": 0.048}, "notes_on_the_results": {"warnings": ["The comparison with measurements ranked the pairs of endings by their works of separation less the learned potential's costs of cutting their faces, and wasn't repeated with this ranking."]}, "run_times": ["structure search with the learned potential PET-MAD and D3 (102 atoms): 106 s on 16 vCPUs (Intel Xeon).", "r²SCAN+rVV10 relaxation of a slab in our DFT code, 10 runs (48 to 102 atoms): 45 to 4,196 s each on 16 vCPUs (AMD EPYC, Intel Xeon).", "r²SCAN+rVV10 single point of a slab in our DFT code, 2 runs (102 atoms): 14,122 to 15,815 s each on 16 vCPUs (Intel Xeon).", "r²SCAN+rVV10 single point of a slab in our DFT code, 5 runs (48 to 102 atoms): 21 to 696 s each on 16 vCPUs (AMD EPYC, Intel Xeon).", "r²SCAN+rVV10 single points of two or three slabs that differ in their far faces, for the ranking, in our DFT code, 2 runs (18 to 24 atoms): 92 to 161 s each on 16 vCPUs (Intel Xeon)."]}